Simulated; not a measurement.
{"formula": "Ti12CoAl3", "space_group": "P4/mmm", "property": "Bader charges", "method": {"name": "r²SCAN, with Bader's analysis of the density", "program": "our DFT code", "known_error": "In our tests on over 100 crystals, our DFT code's and VASP's mean charges of an element differed by 0.01 e in the median, and by about 0.3 e at most, in perchlorates, where our DFT code's match a calculation with all the electrons."}, "notes": ["Sites are numbered by element in the order of the structure's list, and are given only where an element's atoms differ by 0.05 e or more.", "A Bader charge is not an oxidation state: in a salt it's usually smaller, and in an alloy it also counts how the atoms share the space.", "Our own script averages the atoms' charges, and gives any maximum of the density on a bond between two like atoms of a non-metal or metalloid to those atoms.", "Electrons between the atoms, as in an electride, count as an atom's unless the density has a maximum there.", "The remaining notes are on the crystal's structure and ground state.", "r²SCAN puts the magnetic metals Cr, Fe and Co too low in energy beside many of their compounds, so one that has been made can seem unstable, most of all where that element is among its competing phases.", "r²SCAN can give a metal moments that are too large, or that the real one lacks, and can choose the wrong order."], "caution": "The crystal's structure or ground state is in some doubt; see the notes after the results.", "values": {"mean_charges_e": {"Ti": 0.51, "Co": -2.01, "Al": -1.36}, "charges_of_unlike_sites_e": {"Ti1": 0.51, "Ti2": 0.43, "Ti3": 0.45, "Ti4": 0.61, "Ti5": 0.45}, "mean_basin_volumes_Å3": {"Ti": 14.2, "Co": 21.7, "Al": 22.4}}, "structure": {"cell": {"a": 4.066, "c": 15.71}, "sites": [["Ti", "1a", 0, 0, 0], ["Ti", "1b", 0, 0, 0.5], ["Ti", "2g", 0, 0, 0.243], ["Ti", "4i", 0, 0.5, 0.1166], ["Ti", "4i", 0, 0.5, 0.3725], ["Co", "1c", 0.5, 0.5, 0], ["Al", "1d", 0.5, 0.5, 0.5], ["Al", "2h", 0.5, 0.5, 0.2433]], "relaxed_in": "r²SCAN", "starting_structure": "a calculated one from the Alexandria database"}, "ground_state": {"method": "r²SCAN", "program": "our DFT code", "energy_above_hull_meV_per_atom": 88, "magnetic_order": "antiferromagnetic", "kind_of_order_is_decided_in_this_method": false}, "notes_on_the_results": {"notes": ["The remaining notes are on the crystal's structure and ground state.", "The magnetic order is undecided, since the lowest states are too close to rank with confidence."]}, "run_times": {"this_property": ["Our DFT code, r²SCAN single point with Bader charges (64 atoms, 256 k-points, spin-polarised): 53 min on 16 vCPUs (Intel Xeon)."]}}